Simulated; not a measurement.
{"formula": "HfS2Br2", "space_group": "P-1", "property": "electric field gradients and quadrupole couplings", "method": {"name": "r²SCAN+rVV10", "program": "dft", "known_error": "In our tests on 74 crystals, 83 quadrupole couplings of various elements lay typically 10% from the measured ones, and within 25% four times in five, though small ones can be far off."}, "notes": ["The gradients are for atoms at rest. Vzz is the tensor's principal value of largest size. A coupling is the size of eQVzz/h, for the isotope's tabulated quadrupole moment Q (Stone, IAEA, INDC(NDS)-0833, 2021). A site's number counts its element's sites in the structure's order.", "Spin–orbit coupling is left out, which can move the gradients at and beside Hf. In our tests it moved some heavy elements' by next to nothing, and Bi's in Bi₂Se₃ by over half.", "The remaining notes are on the crystal's structure and ground state.", "The gap in r²SCAN+rVV10 is typically 20 to 30% too narrow, by our tests."], "caution": "Some of these results are doubtful; see the notes after them.", "values": {"sites": {"Hf": {"Vzz_1e21_V_per_m2": -3.34, "asymmetry": 0.3, "isotope": "177Hf", "quadrupole_coupling_size_MHz": 272, "highest_NQR_line_MHz": 57.7}, "S1": {"Vzz_1e21_V_per_m2": 22.2, "asymmetry": 0.05, "isotope": "33S", "quadrupole_coupling_size_MHz": 37.2, "highest_NQR_line_MHz": 18.6}, "S2": {"Vzz_1e21_V_per_m2": 22.2, "asymmetry": 0.01, "isotope": "33S", "quadrupole_coupling_size_MHz": 37.2, "highest_NQR_line_MHz": 18.6}, "Br1": {"Vzz_1e21_V_per_m2": -17.2, "asymmetry": 0.85, "Vzz_axis": "at 89° to its shortest bond (to Hf)", "isotope": "79Br", "quadrupole_coupling_size_MHz": 128, "highest_NQR_line_MHz": 71.6}, "Br2": {"Vzz_1e21_V_per_m2": -17.8, "asymmetry": 0.79, "Vzz_axis": "at 88° to its shortest bond (to Hf)", "isotope": "79Br", "quadrupole_coupling_size_MHz": 133, "highest_NQR_line_MHz": 72.8}}}, "structure": {"cell": {"a": 6.693, "b": 6.856, "c": 7.193, "alpha": 67.36, "beta": 68.14, "gamma": 60.89}, "sites": [["Hf", "2i", 0.1382, 0.2202, 0.0016], ["S", "2i", 0.0618, 0.583, 0.6925], ["S", "2i", 0.2386, 0.4668, 0.1187], ["Br", "2i", 0.1799, 0.9835, 0.7566], ["Br", "2i", 0.4077, 0.8458, 0.243]], "relaxed_in": "r²SCAN+rVV10", "starting_structure": "a calculated one from the Open Quantum Materials Database"}, "ground_state": {"method": "r²SCAN+rVV10", "program": "dft", "energy_above_hull_meV_per_atom": 18, "magnetic_order": "none"}, "notes_on_the_results": {"notes": ["By Löwdin's projections, Br1's p orbital along the axis of Vzz holds 1.87 electrons, and the two across it 1.73 each on average; Br2's p orbital along the axis of Vzz holds 1.88 electrons, and the two across it 1.73 each on average. These counts move charge from anions to cations, so they compare only between sites with like neighbours, and to about 0.03 electron. In our tests an imbalance of under 0.2 electron followed the gradient poorly.", "Where the asymmetry is near 1, Vzz's sign and axis say little."]}, "run_times": {"this_property": ["r²SCAN+rVV10 single point with electric field gradients (10 atoms, 180 k-points): 13 s on 16 vCPUs (Intel Xeon).", "r²SCAN+rVV10 single point (10 atoms, 180 k-points): 19 s on 16 vCPUs (Intel Xeon).", "Together these used 8.5 vCPU-minutes."]}}